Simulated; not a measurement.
{"formula": "KAm(NH2)4", "space_group": "C2/c", "property": "magnetic ordering temperature, exchange couplings and magnons", "method": {"name": "r²SCAN fit to collinear orders' energies, with a classical Monte Carlo", "program": "The DFT code and UppASD 6.0.2", "known_error": "Our tests had too few crystals with such spins to give its error."}, "notes": ["These values belong to the calculated collinear order, which may well not be the real one, and another order would have others.", "The couplings are from the energies of collinear orders, with the relaxed crystal held. 14 runs were made, in cells of up to 56 atoms. The k-meshes have 30 to 63 points.", "The Curie–Weiss temperature is much rougher than an ordering temperature, and can have the wrong sign where couplings compete.", "With the same couplings, quantum spins S would have mean-field and Curie–Weiss temperatures (S + 1)/S times as large as these classical ones.", "The remaining notes are on the crystal's structure and ground state.", "Nearly all the compounds of Am from which the hull is built are copies of like elements' compounds, so a missing competing phase is likelier than usual.", "A partly filled 5f shell has several states in r²SCAN, and a calculation can end in one that is up to 0.1 eV per atom above the lowest, with another gap and another ranking of the magnetic orders. In our tests against measurement, r²SCAN bound trivalent americium too weakly, by about 0.8 eV for each Am atom, and tetravalent by 0.4. So it can make americium divalent where it really isn't.", "The ground state's moments on americium are the spins alone, without the orbital moments that spin–orbit coupling brings. In trivalent americium, the usual kind, the orbital moment cancels the spin, so americium may really have no moment.", "r²SCAN puts the filled 5f levels of americium too high and the empty ones too low, so the real gap may be much wider than r²SCAN's.", "The ground state's two gaps alone don't show whether spin–orbit coupling has inverted the bands.", "With spin–orbit coupling a gap in r²SCAN is usually too narrow, unless the bands are inverted, so it needn't be nearer the real one than the gap without.", "r²SCAN can choose the wrong magnetic order, or give one to a crystal that really has none."], "caution": "Some of these results are doubtful; see the notes after them.", "structure": {"cell": {"a": 7.447, "b": 16.498, "c": 6.222, "beta": 121.92}, "sites": [["K", "4e", 0, 0.1922, 0.25], ["Am", "4e", 0, 0.433, 0.25], ["N", "8f", 0.2267, 0.4568, 0.7182], ["N", "8f", 0.2185, 0.3317, 0.2157], ["H", "8f", 0.1253, 0.0191, 0.1997], ["H", "8f", 0.1348, 0.1532, 0.7466], ["H", "8f", 0.1491, 0.3066, 0.039], ["H", "8f", 0.2321, 0.4203, 0.8545]], "relaxed_in": "r²SCAN", "starting_structure": "a guess, made by putting other elements into another crystal's structure, with its cell estimated from like compounds, by learned potentials and a fit to DFT's volumes"}, "values": {"curie_temperature_K": null}, "ground_state": {"method": "r²SCAN", "program": "dft", "energy_above_hull_meV_per_atom": 8, "magnetic_order": "ferromagnetic", "kind_of_order_is_decided_in_this_method": false}, "notes_on_the_results": {"notes": ["Because of the f moments of Am, none of the figures below is given as a value.", "They are fitted to E = −Σ J e·e over pairs of unit vectors, so a positive J favours parallel spins. There are 6 couplings, out to 7.4 Å, which take in those of longer bonds. Of the couplings, 4 are too small to tell from none, and taken as none. The fit misses the energies by 0.10 meV per spin, where those energies span 18 meV per spin. The spins are Am 6.0 μB, by the orders' net moments. Spin–orbit coupling is left out, and the functional describes the f moments of Am badly, so what follows may be far from the truth.", "The chief couplings in meV, each with the first atom's number of such neighbours: Am–Am +9.1 (2 at 3.82 Å), +0.32 (2 at 6.22 Å).", "All of one atom's couplings add up to: Am +18.9 meV.", "In the model this order is stable against every small turn, so no spiral, canting or other order lies lower.", "In a classical Monte Carlo (UppASD) it orders at 2.2 K, against 73 K in mean field. Its couplings of over a twentieth of the strongest join the spins only into chains. The Monte Carlo's figure then rests on what little holds the order together, and on the shape of the sample that was simulated, so it isn't given as a value. Whether and where the real crystal orders would also depend on quantum fluctuations and on the anisotropy, which is left out. The Curie–Weiss temperature is +73 K for these classical spins.", "Magnons, by UppASD's linear spin-wave theory without anisotropy: their band is 12 meV wide, and some spins twist almost freely, at least in one direction, so no stiffness is given for the long waves.", "The remaining notes are on the crystal's structure and ground state.", "The magnetic order is undecided, since the lowest states are too close to rank with confidence.", "The gap depends on the order: in r²SCAN and on the same k-points, another state, with opposed spins and no net moment, has a gap that is 0.06 eV wider."]}, "run_times": {"this_property": ["r²SCAN single point, 14 runs (spin-polarised): from 35 s (28 atoms, 63 k-points) to 2.5 min (56 atoms, 36 k-points) on 16 vCPUs (Intel Xeon), summing to 19 min.", "UppASD, classical Heisenberg Monte Carlo temperature scan with the model's ground state and spin waves (2 spins and 4 couplings per cell, supercells of some thousands of spins): 28 s on 16 vCPUs (AMD EPYC).", "Together these used 5.3 vCPU-hours."]}}